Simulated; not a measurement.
{"property": "core-level binding energies and their shifts (XPS)", "surface": "bare α-Al₂O₃(0001)", "species": "NF3 (nitrogen trifluoride), adsorbed whole. Its N is bonded to 1 Al of the surface.", "structure_from": "r²SCAN+rVV10 in our DFT code relaxed it, after a search with a learned potential. It's the lowest structure found in which the adsorbate stays whole, but the search also met a lower product of a reaction. In that functional it lies at -0.60 eV from the clean slab and the free adsorbate.", "series": ["Core levels after adsorption of fluorinating gases on bare α-Al₂O₃(0001), changing the gas", "Core levels after adsorption of the compounds MF3 on bare α-Al₂O₃(0001), changing the central atom M", "Core levels after adsorption of NF3 on bare oxides, changing the oxide", "Core levels after adsorption of NF3 on α-Al₂O₃(0001), changing how the surface is ended"], "slab": "The slab was cut from the bulk crystal, with 4 Al–O₃–Al layers, of which the lowest is held. Its back is bare and relaxed. Here its cell has 56 Al, 84 O, N and 3 F in all, on 1.37 nm², which makes 0.73 of the added species per nm².", "definition": "A binding energy is the energy that takes one electron out of that atom's core shell, with the other electrons relaxed and the nuclei held, as in the main line of an X-ray photoelectron spectrum (XPS). It counts from the clean face's vacuum level, with the substrate's own lines held where they are on the clean face, as spectra are aligned in practice. A measured spectrum counts from the sample's Fermi level, and so lies several eV lower, so it's the distances between the lines here, the substrate's included, that compare with one. A shift is this line less the other, so that a positive one is a higher binding energy. Its initial-state part is the change in the depth of the shell's Kohn–Sham level without a hole, and its final-state part is the rest, which is negative where the hole is better screened. Satellites, multiplets and vibrations are left out.", "method": "Plane-wave PAW DFT in VASP 6.6.1, in r²SCAN, HSE06 and PBEsol, all on that one structure, with a cutoff of 450 eV, real-space projectors, Gaussian smearing of 0.05 eV, the Γ point, and the Coulomb kernel cut off across the vacuum. The PAW files are Al_GW, O, N_GW and F. Each energy is the difference of two self-consistent total energies, with and without the hole (ΔSCF). The hole is spherical and has no spin, and the rest of the core is frozen. The runs have no spin. The electron leaves the slab. Our own classical correction turns the thin slab, with a hole in every cell, into a thick solid with one hole. It treats the hole as a charge in a layered dielectric (after Komsa and Pasquarello, Phys. Rev. Lett. 110, 095505, 2013), whose permittivity is the slab's own answer to a field in r²SCAN. With a hole the bands' fillings are held, with few or no empty bands, so VASP's warnings of too few bands and of their order are expected. The energy is minimised until a step gains under 3 meV, or for at most 16 steps (twice, if those still gain over 30), in PBEsol from the ground state's orbitals, and then in each other functional from the last one's. That aims at the state which grows out of the ground state, though where the hole pulls an empty level down, electrons can drift into it. Charges are Bader's, from critic2, and count the hole's own. They're only a rough guide to a shift, since a hole makes its atom's basin swell, and the border between two atoms of one element moves easily. So a species' gain of Bader electrons overstates what the hole draws from the slab, most of all where its atom is bonded to the surface. A bond here is a distance within about 0.4 Å of the sum of two covalent radii.", "scale": "The calculation gives only differences, so each functional is made to match one measured line of each element, which no shift depends on: N 1s at 405.52 eV in NH3 gas (as given by Jana and Herbert, 2023); F 1s at 694.31 eV in HF gas (as given by Beach, 1985); Al 2p3/2 at 72.7 eV from the Fermi level in aluminium (as given by Preobrajenski et al., 2021), with HSE06 made to match r²SCAN on AlCl3 gas instead; O 1s at 539.9 eV in H2O gas (as given by Ozaki et al., 2016). ", "known_errors": "Our lab check was on OH, water and small molecules on oxides, half of them on TiO₂. r²SCAN missed 14 measured shifts between two lines of one element in one sample by 0.30 eV on average, or 11% of their mean size (HSE06 by 0.31 eV and PBEsol by 0.29 eV), and by 1.1 at most, and had the right sign in 14 of the 14 of 0.2 eV or more. It missed 4 distances between lines of unlike elements by 0.34 eV on average, or 0.16% (HSE06 by 0.26 eV and PBEsol by 0.53 eV), and by 0.5 at most. That met our own marks. It had no case like this one, with such a species on this sort of substrate, so these values' errors may be larger. The scale of Al is set in a metallic crystal, and carries over to other materials less well. On such scales r²SCAN's binding energies of gases were off from measurements by -0.1 to +0.1 eV for Sn, -1.2 to -0.3 eV for Ti, -1.1 to -0.3 eV for Cr, +0.3 to +0.4 eV for Fe and +0.2 to +0.9 eV for Co (at most 0.3%), and no other element was tested. A distance between such a line and another element's has that error too, and shifts between like compounds should be surer. On the molecules by which we chose the PAW files, r²SCAN's shifts differed on average from those of all-electron PySCF, whose whole core relaxes, by 0.04 eV for N (1%; 8 molecules; 0.02 eV in the final-state part alone), 0.03 eV for F (3%; 8 molecules; 0.01 eV in the final-state part alone), 0.15 eV for Al (6%; 6 molecules; 0.09 eV in the final-state part alone) and 0.03 eV for O (2%; 8 molecules; 0.05 eV in the final-state part alone). In tests on a few insulators and semiconductors, a line moved by 0.03 eV on average and 0.16 at most with the holes twice as far apart, at the same coverage (21 holes, in PBEsol); by 0.03 eV on average and 0.10 at most with a thicker slab (9 holes, in PBEsol); by 0.01 eV on average and 0.08 at most with a finer k-mesh (15 holes, in PBEsol); by 0.03 eV on average and 0.13 at most with a cutoff of 600 eV and exact projectors (9 holes, in r²SCAN). Between our thin slabs of one compound, the distance of the substrate's own lines from each other varies by up to about 0.4 eV (0.7 in SrTiO₃). No shift of a surface species from a free molecule was checked against measurements, and such a one also has the error of the face's vacuum level. The lines are for this coverage, and include the field of the species in the other cells. In three PBEsol tests outside metals, a quarter of the coverage moved a line by 0.14 to 0.37 eV, or 14 to 27% of the species' change to the vacuum level. A line also depends on its structure: bonds 0.02 Å shorter moved one molecule's Hf 4f by 0.22 eV.", "substrate": {"about": "Its own lines are of a hole on one atom near the clean slab's middle, which is only 3 Å under its outermost atoms, moved by their initial-state shifts to the mean of that element's atoms there.", "binding_energy_eV": {"Al 2p3/2": {"r²SCAN": 78.69, "HSE06": 78.57, "PBEsol": 78.47}, "O 1s": {"r²SCAN": 535.34, "HSE06": 535.24, "PBEsol": 535.46}}, "electronic_permittivity_in_the_slab's_middle_in_r²SCAN": 3.2, "change_of_the_vacuum_level_from_the_clean_face's_in_r²SCAN_eV": -0.29}, "lines": [{"line": "N 1s", "atom": "N1", "which_is": "N in NF3, bonded to 3 F, and to Al of the surface", "atoms_like_it_with_itself": 1, "bond_lengths_ang": {"F": [1.36, 1.36, 1.36], "surface Al": [2.15]}, "height_over_the_clean_face's_outermost_heavy_atom_ang": 2.3, "binding_energy_eV": {"r²SCAN": null, "HSE06": null, "PBEsol": null}}, {"line": "F 1s", "atom": "F2", "which_is": "F in NF3, bonded to N", "atoms_like_it_with_itself": 3, "bond_lengths_ang": {"N": [1.36]}, "height_over_the_clean_face's_outermost_heavy_atom_ang": 2.9, "binding_energy_eV": {"r²SCAN": null, "HSE06": null, "PBEsol": null}}, {"line": "Al 2p3/2", "atom": "Al3", "which_is": "surface Al bonded to 3 O, and to N of the species", "atoms_like_it_with_itself": 1, "bond_lengths_ang": {"O": [1.7, 1.7, 1.7], "species N": [2.15]}, "height_over_the_clean_face's_outermost_heavy_atom_ang": 0.1, "binding_energy_eV": {"r²SCAN": 78.85, "HSE06": 78.81, "PBEsol": 78.71}, "shifts": [{"from": "the substrate's own line", "eV": {"r²SCAN": 0.16, "HSE06": 0.24, "PBEsol": 0.23}, "initial-state_part_in_r²SCAN_eV": -0.26, "final-state_part_in_r²SCAN_eV": 0.42}], "in_r²SCAN": {"bader_charge_without_and_with_the_hole_e": [2.46, 2.92], "correction_for_the_hole's_images_already_included_eV": 2.19}}], "agreement_of_the_functionals": {"shifts_whose_sign_they_agree_on": 1, "shifts_whose_sign_they_disagree_on": 0, "their_mean_span": "0.08 eV, or 51% of the shifts' mean size"}, "clean_face's_top_atoms'_binding_energies_in_r²SCAN_eV": ["Al bonded to 3 O, 0.0 Å deep: 79.04", "Al bonded to 6 O, 1.0 Å deep: 78.19", "Al bonded to 6 O, 1.3 Å deep: 78.65"], "structure": {"about": "In Å, with z along the outward normal. The atoms with lines are numbered, and the rest of the species and the slab's nearest atoms follow.", "cell_ang": [[12.576, 0.0, 0.0], [-6.288, 10.891, 0.0], [0.0, 0.0, 20.0]], "atoms": ["N1 0.00 0.00 0.00", "F2 -1.14 0.48 0.57", "Al3 0.00 0.00 -2.15", "F 0.99 0.75 0.57", "F 0.16 -1.22 0.57", "O 1.56 -0.59 -2.44", "O -0.28 1.64 -2.44", "O -1.30 -1.07 -2.44", "O -1.52 0.62 -4.58", "O 0.21 -1.63 -4.58", "O 1.30 1.00 -4.58", "Al -0.90 -2.59 -3.30", "Al -1.79 2.06 -3.30", "Al 2.68 0.51 -3.30", "Al 1.79 -2.07 -3.58", "Al 0.89 2.58 -3.58", "Al -2.69 -0.52 -3.58", "O -2.92 0.96 -2.42", "O 0.62 -3.01 -2.42", "O 2.29 2.03 -2.42", "Al 0.00 -0.01 -5.45"]}, "run_times": ["the ground state of a slab in VASP, in PBEsol and then r²SCAN and then HSE06, with its answer to a field (144 atoms): 1,488 s on 16 vCPUs (AMD EPYC).", "a core hole of a slab in VASP, in PBEsol and then r²SCAN and then HSE06, 3 runs (144 atoms): 1,263 to 1,459 s each on 16 vCPUs (AMD EPYC, Intel Xeon)."]}